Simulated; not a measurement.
{"formula": "Dy4Bi2S9", "space_group": "Pnma", "property": "effective masses", "method": {"name": "r²SCAN without spin–orbit coupling or phonons, as the bare bands' conductivity masses, averaged over each edge's carriers at 300 K", "program": "Our DFT code and BoltzTraP2 26.3.1", "known_error": "We have no test with 4f electrons in the core, and in our tests against HSE06 with spin–orbit coupling, r²SCAN's mean masses were 8% off for the electrons of 12 semiconductors and 13% off for the holes of nine, which were mostly too light."}, "notes": ["A carrier's mass is the harmonic mean over directions.", "The distance to the next band is the least at one k-point, among the states within 0.1 eV of the edge.", "Spin–orbit coupling on its heavy atoms can change the masses markedly.", "Real 4f levels, which are left out, can lie within the gap, and then take the place of a band edge.", "Coordinates of k are in the reciprocal axes of the conventional cell.", "The remaining notes are on the crystal's structure and ground state.", "Dy is calculated as trivalent, with its 4f electrons held in the core, so their moment and levels are left out. Its PAW file is pslibrary's, regenerated with an added f projector that was set by agreement with VASP.", "The ground state's values with spin–orbit coupling are our DFT code's without it, plus the changes that VASP finds in r²SCAN, since our DFT code can't add it with our PAW files that hold 4f electrons in the core."], "caution": "The crystal's structure or ground state is in some doubt; see the notes after the results.", "values": {"electron_mass_mₑ": 0.76, "electron_masses_by_direction_mₑ": {"along b": 0.46, "along c": 0.82, "along a": 1.8}, "electron_density_of_states_mass_mₑ": 0.8, "effective_density_of_conduction_states_at_300_K_per_cm3": 1.8e+19, "conduction_bottom_at": "Γ", "distance_to_the_next_conduction_band_eV": 0.0, "hole_mass_mₑ": 1.1, "hole_masses_by_direction_mₑ": {"along a": 0.81, "along c": 0.89, "along b": 2.2}, "hole_density_of_states_mass_mₑ": 1.7, "effective_density_of_valence_states_at_300_K_per_cm3": 5.5e+19, "valence_top_at": "near k = (0, 0.12, 0)", "distance_to_the_next_valence_band_eV": 0.0}, "structure": {"cell": {"a": 28.126, "b": 3.813, "c": 12.531}, "sites": [["Dy", "4c", 0.059, 0.25, 0.2416], ["Dy", "4c", 0.1884, 0.25, 0.1166], ["Dy", "4c", 0.303, 0.25, 0.9343], ["Dy", "4c", 0.3188, 0.25, 0.264], ["Bi", "4c", 0.0654, 0.25, 0.5688], ["Bi", "4c", 0.4337, 0.25, 0.4382], ["S", "4c", 0.139, 0.25, 0.9015], ["S", "4c", 0.1482, 0.25, 0.3283], ["S", "4c", 0.163, 0.25, 0.5948], ["S", "4c", 0.2561, 0.25, 0.7394], ["S", "4c", 0.2701, 0.25, 0.4703], ["S", "4c", 0.3836, 0.25, 0.6283], ["S", "4c", 0.4255, 0.25, 0.2119], ["S", "4c", 0.4639, 0.25, 0.8909], ["S", "4c", 0.4942, 0.25, 0.6206]], "relaxed_in": "r²SCAN", "starting_structure": "a calculated one from the Materials Project"}, "ground_state": {"method": "r²SCAN", "program": "our DFT code", "energy_above_hull_meV_per_atom": 49, "magnetic_order_without_4f_moments": "none"}, "notes_on_the_results": {"notes": ["The remaining notes are on the crystal's structure and ground state.", "The crystal's relaxation moved far from the starting structure.", "Spin–orbit coupling narrows the gap in r²SCAN little, if at all. In our tests on such compounds of Pb, Bi or Po, that gap was typically 20 to 30% narrower than HSE06's, which may itself be too wide."]}, "run_times": {"this_property": ["Our DFT code, r²SCAN single point with band energies, 7 runs (60 atoms, 10 k-points): from 16 s (bands at 1 k-point) to 13 min (bands at 320 k-points) on 16 vCPUs (Intel Xeon), summing to 33 min.", "BoltzTraP2, band interpolation and Boltzmann transport (60 atoms, 13 bands, 439 irreducible k-points): 5 s on 4 vCPUs (Intel Xeon).", "Together these used 8.9 vCPU-hours."]}}